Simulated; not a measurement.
{"material": "amorphous Ag₁₁Se₆₀S₂₉", "family": "selector and phase-change alloys", "design": {"base": "Se", "second": "S", "second_percent": 29, "third": "Ag", "third_percent": 11, "fourth": null, "fourth_percent": 0}, "nominal_atomic_percent": {"Ag": 11.0, "S": 29.0, "Se": 60.0}, "method": "One cell of this glass, which learned potentials quenched from the melt and DFT then relaxed. One cell's values scatter about the glass's. The melts were cooled under a load, which was chosen to bring six trial glasses near their measured densities. So fast a quench leaves more disorder than a real glass has, and the composition may really crystallise or unmix. VASP then calculated the cells in r²SCAN+rVV10 at one k-point, without spin. A learned potential proposes how the ions follow a strain or a field, and directions in which it slides are pinned. That can leave one cell's modulus a fifth too high. The moduli are Voigt's averages, an upper bound. Neighbours are counted within 0.4 Å of the sum of their covalent radii but not across four-membered rings, and their means are over the atoms. The mean bond length averages each kind of bond's median. The formation energy is from the elements' crystals and molecules, with no correction. The electrons' responses are plain r²SCAN's. The spectrum is of independent electrons on a finer mesh, with the empty bands raised by HSE06's shift. Tauc's line is fitted where α is 100,000 to 400,000 per cm. The index is at 1550 nm, from that spectrum alone. The index leaves out the defects' absorption, below the Tauc gap or under 0.25 eV in r²SCAN. A nearly gapless cell's index can be a fifth from the others'.", "check_against_measurements": {"summary": "Against measurements on chalcogenide films and glasses, this method's mean error, and its root-mean-square error in a change, were: density 3% low and 4% (32 cases, and 1 with no value); Young's modulus 14% low and 20% (32 cases); index 7% high and 11% (18 cases); dielectric constant κ 4% high and 24% (8 cases, and 2 with no value); Tauc gap 22% low and 29% (27 cases). Over amorphous materials of all sorts, they were 1% high and 2% for 50 bond lengths, and 1% high and 13% for 53 coordination numbers. Between like materials the Tauc gap did no better than predicting no change. There were too few cases to judge dielectric constant κ. No formation energy or thermal conductivity was compared.", "properties": {"density": {"bar": "met", "least_change_taken_as_resolved": "10%"}, "Young's modulus": {"bar": "missed, with an error in a change of 20%, against a bar of 13% and 44% for predicting no change", "least_change_taken_as_resolved": "22%"}, "refractive index": {"bar": "missed, with an error in a change of 11%, against a bar of 3.5% and 22% for predicting no change", "least_change_taken_as_resolved": "13%"}, "mean bond length": {"bar": "missed, with an error in a change of 2.7% among films, against a bar of 2% and 22% for predicting no change", "least_change_taken_as_resolved": "4%"}, "mean coordination number": {"bar": "missed, with an error in a change of 13% (15% among films), against a bar of 10% and 69% for predicting no change", "least_change_taken_as_resolved": "17%"}}, "failed": {"Tauc gap, between like materials": "an error in a change of 29%, against a bar of 9% and 24% for predicting no change"}}, "atoms_in_the_cell": {"Ag": 10, "S": 28, "Se": 58}, "density_g_per_cm3": 4.214, "youngs_modulus_gpa": 17.245, "mean_coordination": 2.5, "mean_bond_length_angstrom": 2.398, "formation_energy_ev_per_atom": 0.105, "bulk_modulus_gpa": 15.632, "shear_modulus_gpa": 6.551, "failures": [], "structure_from_the_learned_potential": {"cubic_cell_side_angstrom": 13.531, "positions_angstrom": {"Ag": [[8.419, 0.078, 6.792], [1.178, 6.77, 8.825], [3.968, 13.1, 11.976], [1.288, 11.031, 8.955], [6.493, 5.482, 2.506], [0.645, 8.176, 2.657], [10.999, 0.373, 13.349], [8.464, 0.66, 11.628], [9.77, 10.249, 12.262], [11.175, 5.082, 9.347]], "S": [[5.928, 7.729, 11.223], [4.502, 6.686, 3.079], [0.748, 4.931, 7.217], [3.854, 1.301, 9.629], [12.54, 9.438, 1.308], [11.908, 5.119, 2.323], [3.484, 3.116, 10.538], [3.381, 7.755, 9.656], [13.021, 12.937, 11.988], [3.719, 0.464, 2.375], [4.979, 7.91, 1.458], [11.262, 12.476, 9.014], [0.851, 11.933, 2.4], [3.279, 11.183, 4.413], [2.866, 6.049, 0.06], [13.403, 5.673, 10.743], [13.299, 2.246, 1.503], [11.584, 2.983, 2.164], [3.221, 2.757, 12.535], [8.164, 4.854, 5.115], [8.567, 4.977, 1.443], [2.985, 2.398, 2.475], [3.544, 9.201, 0.992], [8.38, 12.78, 1.2], [0.899, 0.648, 11.303], [7.928, 1.856, 2.987], [7.659, 8.165, 6.771], [1.574, 12.326, 4.206]], "Se": [[6.346, 1.679, 7.174], [11.487, 2.584, 10.479], [13.493, 3.592, 11.379], [6.065, 0.69, 12.924], [2.292, 8.001, 12.907], [2.102, 5.796, 2.151], [9.762, 8.672, 10.14], [1.529, 9.06, 6.725], [8.036, 11.786, 10.655], [10.273, 11.667, 0.828], [2.551, 12.883, 0.923], [9.879, 8.287, 3.763], [6.304, 5.63, 8.345], [1.149, 13.164, 7.568], [5.772, 5.704, 11.931], [13.457, 5.463, 0.905], [3.97, 4.24, 5.636], [6.006, 0.832, 9.411], [7.206, 8.868, 12.76], [2.66, 9.07, 4.579], [6.886, 4.402, 10.22], [0.726, 11.029, 12.638], [11.804, 6.825, 12.464], [6.841, 3.245, 4.283], [8.948, 4.252, 7.109], [12.864, 9.273, 5.853], [10.082, 2.551, 12.43], [9.839, 6.508, 11.179], [9.771, 0.568, 9.047], [12.733, 7.102, 4.737], [10.799, 8.298, 0.718], [9.791, 11.486, 6.117], [1.123, 5.886, 5.3], [10.197, 1.601, 5.142], [11.526, 8.759, 8.5], [6.686, 11.43, 1.641], [4.349, 11.065, 8.41], [1.035, 2.265, 3.448], [6.281, 11.35, 7.089], [6.861, 10.466, 3.768], [4.161, 8.712, 7.892], [9.642, 7.629, 6.141], [2.896, 2.243, 6.215], [2.596, 11.063, 11.267], [11.323, 4.436, 6.824], [0.553, 1.236, 9.143], [6.262, 10.851, 11.888], [4.654, 0.689, 5.88], [7.667, 8.306, 3.177], [12.091, 12.343, 6.994], [4.015, 5.367, 7.729], [5.266, 2.87, 13.432], [13.498, 8.962, 9.733], [7.757, 9.93, 8.25], [11.929, 2.102, 6.685], [10.488, 11.573, 3.91], [8.059, 2.946, 0.964], [11.398, 0.263, 3.656]]}}, "structure_relaxed_by_dft": {"cubic_cell_side_angstrom": 13.721, "positions_angstrom": {"Ag": [[8.874, 13.606, 7.222], [0.911, 6.955, 8.894], [4.315, 13.143, 12.42], [1.495, 11.071, 9.116], [6.299, 5.567, 2.768], [0.16, 7.851, 2.328], [11.007, 0.67, 13.507], [8.432, 1.025, 12.186], [9.845, 10.451, 12.733], [11.165, 5.314, 9.371]], "S": [[5.871, 7.93, 11.183], [4.305, 6.892, 2.968], [0.825, 5.077, 7.372], [4.092, 1.144, 9.912], [12.541, 9.481, 1.131], [11.926, 4.92, 2.248], [3.592, 2.992, 10.682], [3.279, 7.653, 9.507], [13.276, 13.395, 12.13], [3.68, 0.564, 2.479], [4.982, 7.958, 1.292], [11.965, 12.254, 9.169], [0.917, 12.084, 2.326], [3.151, 11.696, 4.681], [2.679, 6.23, 13.597], [13.346, 5.833, 10.768], [13.495, 2.054, 1.68], [11.752, 2.737, 2.284], [3.249, 2.736, 12.673], [8.256, 5.001, 5.203], [8.326, 5.687, 1.409], [2.96, 2.515, 2.495], [3.692, 9.369, 0.793], [8.503, 13.014, 1.436], [1.003, 0.709, 11.251], [8.525, 2.46, 2.759], [7.909, 8.153, 7.178], [1.342, 12.623, 4.177]], "Se": [[6.782, 1.493, 7.57], [11.614, 2.712, 10.458], [13.703, 3.715, 11.053], [6.162, 0.898, 13.47], [2.171, 8.232, 13.037], [1.909, 5.859, 1.966], [10.119, 8.972, 10.315], [1.58, 9.161, 6.61], [8.757, 12.319, 11.059], [10.513, 12.15, 0.917], [2.549, 13.2, 0.98], [9.877, 8.455, 4.001], [6.371, 5.556, 8.454], [1.28, 13.157, 7.598], [5.746, 5.962, 12.023], [13.41, 5.282, 0.755], [4.17, 4.004, 5.66], [6.277, 0.778, 9.832], [7.173, 9.27, 12.587], [2.839, 9.545, 4.609], [6.938, 4.526, 10.449], [0.672, 11.365, 12.778], [11.416, 6.73, 12.806], [7.128, 3.329, 4.211], [9.036, 4.313, 7.162], [13.128, 9.279, 5.798], [10.257, 2.878, 12.454], [9.7, 6.791, 11.165], [10.32, 13.667, 9.578], [12.947, 7.03, 4.706], [10.683, 8.461, 0.682], [10.046, 11.422, 6.406], [1.158, 5.871, 5.387], [10.243, 1.496, 5.386], [11.866, 8.826, 8.665], [6.956, 11.47, 1.571], [4.367, 10.865, 8.468], [1.056, 2.43, 3.545], [6.373, 11.359, 7.301], [6.823, 10.629, 3.783], [4.287, 8.536, 7.856], [9.862, 7.754, 6.361], [3.362, 1.885, 6.278], [2.617, 11.369, 11.538], [11.407, 4.422, 6.844], [0.682, 1.17, 9.044], [6.468, 11.274, 11.694], [5.23, 0.472, 6.103], [7.619, 8.429, 3.506], [12.49, 12.349, 7.031], [4.125, 5.18, 7.718], [5.242, 3.088, 13.652], [0.057, 9.087, 9.995], [7.886, 9.991, 8.476], [11.934, 2.071, 6.978], [10.418, 11.664, 4.127], [8.157, 3.627, 0.828], [11.405, 0.124, 3.892]]}}, "run_times": ["melt and quench on the learned potential PET-MAD-S 1.6 (with VASP's single points, to correct its pressure), 6 runs (96 to 104 atoms): 4,877 to 5,354 s each on 4 vCPUs (AMD EPYC).", "r²SCAN+rVV10 relaxation in VASP, 6 runs (96 to 104 atoms): 551 to 1,871 s each on 16 vCPUs (AMD EPYC, Intel Xeon).", "a step, with no result, 4 runs: 75 to 179 s each on 16 vCPUs (AMD EPYC, Intel Xeon).", "r²SCAN+rVV10 elastic constants in VASP, 6 runs (96 to 104 atoms): 809 to 1,803 s each on 16 vCPUs (AMD EPYC).", "HSE06 levels in VASP, 4 runs (96 to 104 atoms): 193 to 500 s each on 16 vCPUs (AMD EPYC, Intel Xeon).", "r²SCAN optical spectrum in VASP, 4 runs (96 to 104 atoms): 528 to 1,195 s each on 16 vCPUs (AMD EPYC, Intel Xeon)."]}